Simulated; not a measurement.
{"formula": "NaLiTe", "space_group": "Pnma", "property": "electric field gradients and quadrupole couplings", "method": {"name": "r²SCAN+rVV10", "program": "dft", "known_error": "In our tests on 74 crystals, 83 quadrupole couplings of various elements lay typically 10% from the measured ones, and within 25% four times in five, though small ones can be far off."}, "notes": ["The gradients are for atoms at rest. Vzz is the tensor's principal value of largest size. A coupling is the size of eQVzz/h, for the isotope's tabulated quadrupole moment Q (Stone, IAEA, INDC(NDS)-0833, 2021).", "Spin–orbit coupling is left out, which can move the gradients at and beside Te. In our tests it moved some heavy elements' by next to nothing, and Bi's in Bi₂Se₃ by over half.", "The remaining notes are on the crystal's structure and ground state.", "The gap in r²SCAN+rVV10 is typically 20 to 30% too narrow, by our tests.", "With spin–orbit coupling a gap in r²SCAN+rVV10 is usually too narrow, so it needn't be nearer the real one than the gap without."], "caution": "Some of these results are doubtful; see the notes after them.", "values": {"sites": {"Na": {"Vzz_1e21_V_per_m2": 0.28, "asymmetry": 0.13, "Vzz_axis": "at 29° to its shortest bond (to Te)", "isotope": "23Na", "quadrupole_coupling_size_MHz": 0.714, "highest_NQR_line_MHz": 0.358}, "Li": {"Vzz_1e21_V_per_m2": 0.012, "asymmetry": 0.48, "isotope": "7Li", "quadrupole_coupling_size_MHz": 0.011, "highest_NQR_line_MHz": 0.006}, "Te": {"Vzz_1e21_V_per_m2": 1.98, "asymmetry": 0.97}}}, "structure": {"cell": {"a": 7.641, "b": 4.565, "c": 8.29}, "sites": [["Na", "4c", 0.0151, 0.25, 0.1855], ["Li", "4c", 0.1428, 0.25, 0.5711], ["Te", "4c", 0.2738, 0.25, 0.8921]], "relaxed_in": "r²SCAN+rVV10", "starting_structure": "a measured one from the Crystallography Open Database"}, "ground_state": {"method": "r²SCAN+rVV10", "program": "dft", "energy_above_hull_meV_per_atom": 0, "magnetic_order": "none"}, "notes_on_the_results": {"notes": ["Among the atoms of Na, Vzz lies along 2 different directions.", "Where the asymmetry is near 1, Vzz's sign and axis say little."]}, "run_times": {"this_property": ["r²SCAN+rVV10 single point with electric field gradients (12 atoms, 144 k-points): 15 s on 4 vCPUs (AMD EPYC)."]}}